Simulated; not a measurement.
{"formula": "YbC2", "space_group": "I4/mmm", "property": "plasma frequency and Fermi velocity", "method": {"name": "r²SCAN", "program": "The DFT code and BoltzTraP2 26.3.1", "known_error": "In our tests on 28 metals, its plasma frequencies missed the measured ones by 13% in the median and were mostly too high, most of all in the magnets Fe and FeSn, at 1.7 and 2.6 times the measured."}, "notes": ["BoltzTraP2 interpolated the bands from 452 irreducible k-points. The sums over the Fermi surface are at 300 K, without spin–orbit coupling. The plasma frequency is Drude's, unscreened. All electrons are taken to have one mean free path λ, which isn't calculated. Correlations that make electrons heavier are left out.", "These are the figures of the magnetic order that is given, and can change much with that order.", "The remaining notes are on the crystal's structure and ground state.", "r²SCAN binds trivalent Yb too weakly, by about 0.6 eV for each Yb atom beyond its usual error, and divalent YbCl₂ by 0.4, in our tests against measurement. It also puts Yb's filled 4f levels too high, which narrows the gap of a compound of divalent Yb or closes it."], "caution": "The crystal's structure or ground state is in some doubt; see the notes after the results.", "values": {"plasma_frequency_eV": 2.8, "rms_fermi_velocity_1e5_m_per_s": 1.96, "resistivity_times_mean_free_path_1e-16_ohm_m2": 21.8, "lowest_plasma_frequency_eV": 2.57, "highest_plasma_frequency_eV": 3.22, "resistivity_times_mean_free_path_along_best_axis_1e-16_ohm_m2": 18.9, "resistivity_times_mean_free_path_along_worst_axis_1e-16_ohm_m2": 23.6, "spin_polarisation_of_current_percent": 63}, "structure": {"cell": {"a": 3.682, "c": 6.177}, "sites": [["Yb", "2a", 0, 0, 0], ["C", "4e", 0, 0, 0.397]], "relaxed_in": "r²SCAN", "starting_structure": "a calculated one from the Materials Project"}, "ground_state": {"method": "r²SCAN", "program": "dft", "energy_above_hull_meV_per_atom": 3, "magnetic_order": "ferromagnetic", "kind_of_order_is_decided_in_this_method": false}, "notes_on_the_results": {"notes": ["The plasma frequency is 2.57 eV in the ab plane and 3.22 along c, with a root mean square of 2.80.", "The resistivity times λ is 23.6 × 10⁻¹⁶ Ω m² in the ab plane and 18.9 along c, with a harmonic mean of 21.8.", "The mean plasma frequency is 2.53 eV for the majority spin and 1.21 eV for the minority spin, which add in squares. In these sums the two spins have 0.06 and 1.03 states per eV and atom, with root-mean-square velocities of 7.37 and 0.87 × 10⁵ m/s. With one relaxation time, the current's spin polarisation is 63%, in favour of the majority spin.", "The remaining notes are on the crystal's structure and ground state.", "The magnetic order is undecided, since the lowest states are too close to rank with confidence. DFT often gives a metal weak moments that the real one lacks, so this one's may not be real.", "Spin–orbit coupling takes the ground state's density of states at the Fermi level from 1.06 to 1.80 per eV per atom. So large a change may come from a sharp peak, and is then unreliable.", "Spin–orbit coupling takes the ground state's largest spin moment from 0.28 to 0.17 μB."]}, "run_times": {"this_property": ["r²SCAN single point with band energies, 2 runs (3 atoms, 5,488 k-points, spin-polarised): 47 s (bands at 320 k-points) and 62 s (bands at 183 k-points) on 4 vCPUs (AMD EPYC).", "r²SCAN single point with band energies (3 atoms, 5,488 k-points, bands at 452 k-points, spin-polarised): 14 s on 16 vCPUs (AMD EPYC).", "BoltzTraP2, band interpolation and Boltzmann transport, 2 runs (3 atoms, 9 bands): 27 s (452 irreducible k-points) and 28 s (183 irreducible k-points) on 4 vCPUs (Intel Xeon).", "Together these used 15 vCPU-minutes."]}}